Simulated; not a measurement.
{"formula": "Cd2Ru2O7", "space_group": "Fd-3m", "property": "lattice thermal conductivity", "of": {"temperature_K": 600}, "method": {"name": "the phonons' Boltzmann equation with three-phonon, four-phonon and isotope scattering but none by spins, and wave-like tunnelling between branches, on forces from r²SCAN", "program": "The DFT code, phono3py 4.13 and FourPhonon 1.3, with our own scripts for the force constants", "known_error": "Our test against measurement left out runs that failed such a check."}, "notes": ["The crystal is taken as perfectly ordered, and any mixing of its elements on one kind of site, as in a solid solution, would usually lower the conductivity, and greatly if their masses differ widely.", "Wavevectors q are in the reciprocal axes of the conventional cell.", "The remaining notes are on the crystal's structure and ground state.", "r²SCAN can choose the wrong magnetic order, or give one to a crystal that really has none."], "caution": "Some of these results are doubtful; see the notes after them.", "structure": {"origin_choice": 2, "cell": {"a": 10.135}, "sites": [["Cd", "16c", 0, 0, 0], ["Ru", "16d", 0.5, 0.5, 0.5], ["O", "8a", 0.125, 0.125, 0.125], ["O", "48f", 0.4301, 0.125, 0.125]], "relaxed_in": "r²SCAN", "starting_structure": "a calculated one from the Materials Project"}, "values": {"conductivity_W_per_m_K": null}, "ground_state": {"method": "r²SCAN", "program": "dft", "energy_above_hull_meV_per_atom": 0, "magnetic_order": "antiferromagnetic"}, "notes_on_the_results": {"notes": ["The conductivity isn't settled, since the fitted force constants miss the cubic forces by 26.1%, where the limit is 25%. That is a failure of the fit, which in a magnet or a metal can come of the electrons changing their state as the atoms move.", "The solution itself came to 2.06 W/(m K), as a mean over directions. That and the figures below may be far off, and count as no values. The force constants were fitted to the forces in 18 randomly displaced supercells, with Born charges found by perturbation theory with PBEsol+U, on the crystal as relaxed in that, with a U of 3.5 eV on Ru.", "The forces are those of the antiferromagnetic state that was calculated, at 0 K. Its spins then have less symmetry than the crystal, so the fit averages the force constants over their domains, and misses the harmonic forces by 8.3%. Heat that the spins carry is left out, and so is their scattering of phonons. That scattering would lower the lattice's part, above all where the spins are disordered. In our test at 300 K, MnF₂, MnO and MnTe, and NiO and Fe₂O₃ with a U, came out at 0.7 to 1.4 times their measured conductivities, but Cr₂O₃ at 3.4 times.", "The heat capacity is 3.28 MJ/(m³ K). In displacements as large as classical thermal motion's, the cubic forces are 23% of the harmonic ones. The strongest bonds set that figure, which says little of a loosely held atom. Over all the modes, most of which carry little heat, the phonons' widths are on average 7.5% of their frequencies. Four-phonon collisions make 23% of the scattering of those that carry the heat.", "Half of the heat is carried by phonons below 52 cm⁻¹, and nine tenths below 299, in a spectrum that reaches 781 and whose widest gap runs from 479 to 521. Half is carried by free paths of over 12 nm, in modes that hold 0.31% of the heat capacity. Half is carried by phonons that are faster than 2.8 km/s, and half by those that live longer than 4.9 ps. These medians follow whichever modes still carry the heat, so more scattering can raise them.", "By frequency, in steps of 50 cm⁻¹ from zero, the shares of the heat are 42, 26, 11, 5, 2, 4, 5 and 2%, with 3% above 400. By branch, counted from the lowest at each wavevector, the first 6 carry 26, 23, 16, 0, 0 and 1%, and the other 60 together 33%.", "These are the 8 modes with the largest shares of the heat on this mesh of 343 wavevectors, each with its number of equivalent wavevectors, its frequency, speed and lifetime, and their joint share: branch 2 at q = (1/7, 1/7, 1/7), ×8, 27 cm⁻¹, 3.1 km/s, 22 ps, 10.9%; branch 1 at q = (1/7, 1/7, 1/7), ×8, 27 cm⁻¹, 3.1 km/s, 22 ps, 10.9%; branch 3 at q = (1/7, 1/7, 1/7), ×8, 52 cm⁻¹, 5.6 km/s, 6.4 ps, 10.6%; branch 3 at q = (2/7, 0, 0), ×6, 57 cm⁻¹, 5.2 km/s, 5.3 ps, 5.3%; branch 1 at q = (2/7, 2/7, 0), ×12, 40 cm⁻¹, 2.6 km/s, 10 ps, 4.3%; branch 1 at q = (3/7, 1/7, 1/7), ×24, 50 cm⁻¹, 2.5 km/s, 4.5 ps, 3.2%; branch 1 at q = (2/7, 0, 0), ×6, 34 cm⁻¹, 3.1 km/s, 8.6 ps, 3.1%; branch 2 at q = (2/7, 0, 0), ×6, 34 cm⁻¹, 3.1 km/s, 8.6 ps, 3.1%. The modes nearest Γ also stand for the longer waves that the mesh misses, so their shares, and those of the lowest frequencies, depend on the mesh. The four-phonon rates are sampled at random, so the lifetime and share of a mode that is scattered mostly that way can be far off.", "It would be 22% higher without four-phonon scattering, the same with one isotope of each element, and the same by relaxation times. Tunnelling between modes gives 39% of it, or 0.80 W/(m K), which is left out of the shares of the heat above. Our own correction for the longest sound waves, which phono3py's mesh samples poorly, gives 12% of the conductivity. In grains of 100 nm, whose walls scatter every phonon, it is 1.81 W/(m K), or 88% as much. That includes 0.80 W/(m K) of tunnelling, which was calculated again with the walls' scattering added to the modes' widths. Of the heat in those grains, tunnelling aside, half is carried below 57 cm⁻¹ and nine tenths below 317, and the lowest three branches carry 58%. Tunnelling isn't calculated again for the mean values without four-phonon scattering and with one isotope of each element, but is held at 0.80 W/(m K).", "By the fitted force constants, the lowest optical mode at Γ is 77 cm⁻¹, with 99% of its kinetic energy on Cd; and the lowest mode of the waves that double the cell, at L, is 68 cm⁻¹, moving the atoms mostly across the wavevector, with 89% of its kinetic energy on Cd. A mode can be low because its atoms are heavy, so these shares needn't show which atom is held most loosely.", "At 600 K its phonons are strongly damped. Heat then also shifts their frequencies, which is left out, and can change the value by a third or more.", "A separate calculation of its harmonic spectrum, by frozen waves, found no imaginary mode at its own wavevectors.", "The remaining notes are on the crystal's structure and ground state.", "In its magnetic order, a distortion shifts atoms by up to 0.06 Å, which is averaged out in the structure that is given.", "Without a U, the gap in r²SCAN of a compound with moments on an open d shell can be several times too narrow.", "The ground state leaves out spin–orbit coupling, which is strong on Ru, and can change or remove the moments, and with them the order and any gap."]}, "run_times": {"this_property": ["Drawing of randomly displaced supercells: 2 s on 4 vCPUs (AMD EPYC).", "r²SCAN single point, 22 runs (spin-polarised): from 2.4 min (132 atoms, 16 k-points) to 12 min (220 atoms, 20 k-points) on 16 vCPUs (AMD EPYC), summing to 2.3 h.", "PBEsol+U single point, 6 runs (44 atoms, 36 k-points, spin-polarised): 39 to 84 s each on 4 vCPUs (AMD EPYC), summing to 6.1 min.", "PBEsol+U single point, 2 runs (44 atoms, spin-polarised): 38 s (72 k-points) and 53 s (128 k-points) on 16 vCPUs (AMD EPYC).", "PBEsol+U search for the lowest filling of the orbitals (44 atoms, 4 k-points, spin-polarised, light settings): 14 s on 4 vCPUs (AMD EPYC).", "PBEsol+U relaxation (44 atoms, 36 k-points, spin-polarised, 7 steps): 37 s on 16 vCPUs (AMD EPYC).", "PBEsol+U single point with band energies, 2 runs (44 atoms, 72 k-points, spin-polarised): 25 s (bands at 3 k-points) and 88 s (bands at 45 k-points) on 16 vCPUs (AMD EPYC).", "PBEsol+U DFPT permittivity and Born charges with their ground state (44 atoms, 72 k-points, further k-points of its own for the field's response, spin-polarised): 4.2 min on 16 vCPUs (AMD EPYC).", "phono3py and FourPhonon, phonon Boltzmann transport with three-phonon scattering and randomly sampled four-phonon processes, after a fit of force constants to given forces (22 atoms, 343 three-phonon q-points): 60 s on 16 vCPUs (AMD EPYC).", "Together these used 40 vCPU-hours."]}}